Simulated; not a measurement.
{"formula": "YAuSnTe3", "space_group": "Cmcm", "property": "Mössbauer parameters", "of": {"nucleus": "119Sn"}, "method": {"name": "r²SCAN+rVV10", "program": "dft", "known_error": "In our tests its isomer shifts missed 27 measured ones by 0.12 mm/s on average, and its splittings were typically a quarter off, and too large for tin(II)."}, "notes": ["The parameters are for atoms at rest. Velocities are for the γ ray of 23.87 keV. The splitting has the sign of eQVzz, for the excited level's tabulated quadrupole moment Q of −132 mb (Stone, IAEA, INDC(NDS)-0833, 2021).", "The isomer shift is against CaSnO₃ or SnO₂, from the density at the nucleus by a straight line that is fitted to the measured shifts of 27 sites. How well it ranks similar crystals hasn't been tested.", "Spin–orbit coupling is left out, which can move the gradients at and beside Au, Sn and Te. In our tests it moved some heavy elements' by next to nothing, and Bi's in Bi₂Se₃ by over half."], "caution": "The crystal's structure or ground state is in some doubt; see the notes after the results.", "values": {"sites": {"Sn": {"isomer_shift_mm_per_s": 3.69, "quadrupole_splitting_mm_per_s": -0.38, "Vzz_1e21_V_per_m2": 4.46, "asymmetry": 0.37, "Vzz_axis": "along b"}}}, "structure": {"cell": {"a": 4.255, "b": 14.623, "c": 11.077}, "sites": [["Y", "4a", 0, 0, 0], ["Au", "4c", 0, 0.4718, 0.25], ["Sn", "4c", 0, 0.7773, 0.25], ["Te", "4c", 0, 0.0961, 0.25], ["Te", "8f", 0, 0.3517, 0.0569]], "relaxed_in": "r²SCAN+rVV10", "starting_structure": "a calculated one from the Open Quantum Materials Database"}, "ground_state": {"method": "r²SCAN+rVV10", "program": "dft", "energy_above_hull_meV_per_atom": 67, "magnetic_order": "none"}, "notes_on_the_results": {"notes": ["By Löwdin's projections, Sn's valence shell holds 1.93 s and 1.81 p electrons, of which the p orbital along the axis of Vzz holds 0.60 electrons, and the two across it 0.61 each on average. These counts move charge from anions to cations, so they compare only between sites with like neighbours, and to about 0.03 electron. In our tests an imbalance of under 0.2 electron followed the gradient poorly. In a few test crystals an s electron was worth about +3.6 mm/s of shift, and a p electron −0.4.", "The remaining notes are on the crystal's structure and ground state.", "The ground state's bands, in r²SCAN+rVV10, touch or overlap only slightly, and that functional can close a real gap."]}, "run_times": {"this_property": ["r²SCAN+rVV10 single point with electric field gradients, 2 runs (12 atoms): 13 s (288 k-points) and 23 s (600 k-points) on 16 vCPUs (AMD EPYC).", "r²SCAN+rVV10 single point (12 atoms, 288 k-points): 23 s on 16 vCPUs (AMD EPYC).", "Together these used 16 vCPU-minutes."]}}